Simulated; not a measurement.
{"material": "amorphous Nb₀.₇Hf₀.₃O₂.₀₁N₀.₂₂ on GaN", "family": "amorphous insulators on GaN and silicon carbide", "design": {"channel": "GaN", "host": "Nb", "guest": "Hf", "share": 0.3, "nitrogen": 0.1}, "what": "one cell of amorphous Nb₀.₇Hf₀.₃O₂.₀₁N₀.₂₂", "formula": "Hf9Nb21N7O60", "method": "Quenched from the melt with the learned potential PET-MAD, which also gave the vibrations, and relaxed with its cell in r²SCAN (our DFT code). The gap with vibrations is from one snapshot, so its difference from the gap at rest is noisy. A gap is at Γ. It passes over one filled level for every 20 anions, and up to as many empty ones that are spread over fewer than ten atoms. The optical permittivity is from r²SCAN in VASP.", "check_against_measurements": {"summary": "Barriers for holes were compared with 18 photoemission values from three groups, mostly of simple oxides on GaN. A change of insulator within one group's values was 0.63 eV off, against 1.03 eV for predicting no change, but among the metal oxides alone it was hardly better than predicting no change. Barriers for electrons failed the same check (1.6 eV off, no better than no change), and oxynitrides, the interface's own dipole and the other properties are unchecked.", "properties": {"barrier for holes": {"bar": "missed, with an error in a change of 0.63 eV, where 0.5 was allowed and predicting no change gives 1.03", "least_change_taken_as_resolved": "0.65 eV"}}, "failed": {"barrier for electrons": "an error in a change of 1.63 eV, against a bar of 0.50 and 1.60 for predicting no change"}}, "known_limit": "Against 12 measured cases on GaN and SiC, ten of this method's conduction edges were within about 0.8 eV, as often high as low. MgO's was about 3 eV too low, and that of an oxide of Al and Ti 1.5 eV too high. So a change in the barrier for electrons between insulators was no better than predicting none.", "caveats": ["By our own rule, a cell is partly crystallised if its cations' strongest Bragg peak is over half a perfect crystal's. Glassy ones have 0.15 to 0.4 of it, and some lie between.", "The hybrid's gaps of these glasses can miss those of real films by about 2 eV either way. Silica's is 9.9 eV against a measured 8.9 (Afanas'ev and Stesmans, 2000), and MgO's barriers on GaN are 2.3 eV for holes and 0.1 for electrons, against a measured 1.2 and 2.8 (Supardan and colleagues, 2019)."], "quench_ps": 13.8, "partly_crystallised": false, "gap_ev": {"r2scan": 3.209, "hse06": 4.112, "dielectric_dependent_pbe0": 4.839, "dielectric_dependent_pbe0_with_vibrations": 4.755}, "cations": {"Hf": {"anions_around": 5.778, "median_bond_angstrom": 2.099}, "Nb": {"anions_around": 5.429, "median_bond_angstrom": 1.959}}, "largest_force_left_ev_angstrom": 0.037, "structure_from_learned_potential": {"lattice_angstrom": [[11.716, 0.0, 0.0], [0.0, 11.716, 0.0], [0.0, 0.0, 11.716]], "sites_fractional": [["O", 0.6239, 0.7412, 0.2928], ["O", 0.6963, 0.5972, 0.9117], ["O", 0.8656, 0.1531, 0.5291], ["O", 0.287, 0.334, 0.4555], ["Hf", 0.1611, 0.6327, 0.3437], ["O", 0.5751, 0.3402, 0.9926], ["O", 0.9809, 0.8614, 0.7804], ["Hf", 0.3418, 0.9099, 0.312], ["Nb", 0.6469, 0.8034, 0.9452], ["O", 0.3592, 0.9437, 0.0119], ["O", 0.6869, 0.5147, 0.6882], ["Hf", 0.6076, 0.3673, 0.6496], ["O", 0.2258, 0.5326, 0.2092], ["O", 0.1215, 0.0104, 0.4646], ["O", 0.6685, 0.2671, 0.5289], ["Hf", 0.302, 0.6993, 0.5639], ["O", 0.8215, 0.4119, 0.0221], ["O", 0.8876, 0.4199, 0.5347], ["Nb", 0.4988, 0.0362, 0.0781], ["O", 0.7675, 0.7644, 0.7913], ["O", 0.1313, 0.9918, 0.9331], ["O", 0.7867, 0.6737, 0.4613], ["Nb", 0.9745, 0.4274, 0.9542], ["N", 0.4826, 0.282, 0.741], ["Nb", 0.9285, 0.7532, 0.0912], ["Nb", 0.1961, 0.452, 0.5468], ["Nb", 0.8333, 0.8668, 0.6746], ["O", 0.8014, 0.808, 0.0128], ["Hf", 0.1284, 0.2298, 0.7816], ["O", 0.6778, 0.3759, 0.1836], ["O", 0.3106, 0.0731, 0.3515], ["O", 0.4113, 0.9347, 0.6783], ["O", 0.898, 0.6409, 0.6462], ["Hf", 0.85, 0.4258, 0.2], ["Nb", 0.0939, 0.8614, 0.4978], ["Nb", 0.9222, 0.5815, 0.4974], ["O", 0.007, 0.4372, 0.1253], ["N", 0.305, 0.5606, 0.4447], ["Nb", 0.7695, 0.6787, 0.3023], ["O", 0.8052, 0.0146, 0.7108], ["O", 0.0725, 0.2441, 0.4377], ["Nb", 0.4166, 0.2882, 0.9079], ["Nb", 0.1209, 0.9279, 0.7854], ["Nb", 0.5045, 0.6664, 0.2045], ["Nb", 0.4469, 0.1272, 0.6888], ["O", 0.8716, 0.5356, 0.3331], ["O", 0.4687, 0.9524, 0.2068], ["O", 0.2271, 0.5737, 0.6512], ["O", 0.0078, 0.2868, 0.8878], ["O", 0.4566, 0.3261, 0.2812], ["O", 0.865, 0.7884, 0.2457], ["N", 0.586, 0.9521, 0.9621], ["O", 0.7562, 0.5839, 0.1608], ["O", 0.1066, 0.0721, 0.7176], ["O", 0.22, 0.9148, 0.1855], ["Nb", 0.7879, 0.5963, 0.7748], ["Hf", 0.2259, 0.1606, 0.4595], ["O", 0.5733, 0.7455, 0.0707], ["O", 0.9367, 0.8772, 0.5535], ["Nb", 0.9223, 0.2816, 0.4551], ["O", 0.6116, 0.1312, 0.1694], ["N", 0.2299, 0.7879, 0.4185], ["O", 0.8693, 0.2929, 0.3084], ["O", 0.0343, 0.8592, 0.0633], ["O", 0.4346, 0.0778, 0.8397], ["O", 0.5124, 0.552, 0.3266], ["O", 0.1295, 0.4817, 0.9532], ["O", 0.5336, 0.7776, 0.8279], ["O", 0.3103, 0.1411, 0.6034], ["O", 0.4997, 0.4297, 0.531], ["O", 0.2125, 0.714, 0.0331], ["O", 0.3705, 0.4246, 0.931], ["O", 0.2668, 0.2289, 0.8639], ["N", 0.5815, 0.0616, 0.6158], ["O", 0.0219, 0.7098, 0.4369], ["O", 0.4735, 0.906, 0.4351], ["Nb", 0.531, 0.8814, 0.5752], ["Nb", 0.7265, 0.145, 0.6258], ["O", 0.5069, 0.5407, 0.1038], ["O", 0.9009, 0.4962, 0.8239], ["N", 0.0802, 0.5071, 0.4543], ["Nb", 0.5455, 0.2732, 0.155], ["O", 0.4629, 0.7326, 0.5908], ["Nb", 0.4213, 0.4427, 0.3979], ["Nb", 0.2053, 0.8791, 0.0346], ["O", 0.1724, 0.8291, 0.6345], ["Hf", 0.4227, 0.9035, 0.8508], ["N", 0.4322, 0.1897, 0.0573], ["O", 0.1411, 0.3378, 0.6547], ["O", 0.2571, 0.8448, 0.8444], ["O", 0.973, 0.6246, 0.0075], ["Hf", 0.6541, 0.4858, 0.0372], ["O", 0.7194, 0.2508, 0.7381], ["O", 0.3719, 0.7383, 0.2374], ["O", 0.0563, 0.6677, 0.204], ["Nb", 0.1387, 0.5784, 0.0859], ["O", 0.6918, 0.8516, 0.5887]]}, "structure_after_r2scan": {"lattice_angstrom": [[11.725, 0.017, 0.031], [0.017, 11.162, -0.47], [0.031, -0.47, 12.118]], "sites_fractional": [["O", 0.6315, 0.7426, 0.2744], ["O", 0.7045, 0.5773, 0.8956], ["O", 0.8498, 0.1465, 0.5041], ["O", 0.2916, 0.3341, 0.4583], ["Hf", 0.1533, 0.6332, 0.3422], ["O", 0.5851, 0.3437, 0.9843], ["O", 0.9707, 0.8511, 0.7835], ["Hf", 0.3461, 0.9121, 0.324], ["Nb", 0.6421, 0.7778, 0.9457], ["O", 0.3477, 0.9434, 0.0113], ["O", 0.6926, 0.5179, 0.6722], ["Hf", 0.5958, 0.371, 0.6492], ["O", 0.2293, 0.5298, 0.2065], ["O", 0.1062, 0.0271, 0.4799], ["O", 0.6407, 0.256, 0.5269], ["Hf", 0.2935, 0.7108, 0.568], ["O", 0.8327, 0.4118, 0.0067], ["O", 0.874, 0.4194, 0.5125], ["Nb", 0.4902, 0.0452, 0.0839], ["O", 0.7579, 0.766, 0.7991], ["O", 0.1278, 0.98, 0.9439], ["O", 0.7846, 0.6893, 0.4507], ["Nb", 0.9803, 0.4304, 0.9357], ["N", 0.4864, 0.2859, 0.7518], ["Nb", 0.923, 0.7513, 0.0928], ["Nb", 0.1864, 0.4568, 0.5384], ["Nb", 0.833, 0.867, 0.6833], ["O", 0.7968, 0.799, 0.0165], ["Hf", 0.1542, 0.2287, 0.7665], ["O", 0.6996, 0.378, 0.1683], ["O", 0.3167, 0.075, 0.3909], ["O", 0.4133, 0.9241, 0.6865], ["O", 0.8889, 0.6523, 0.6362], ["Hf", 0.8656, 0.4186, 0.1848], ["Nb", 0.0848, 0.8694, 0.5005], ["Nb", 0.9129, 0.587, 0.4869], ["O", 0.0187, 0.4313, 0.107], ["N", 0.2915, 0.5638, 0.4442], ["Nb", 0.7808, 0.6906, 0.2963], ["O", 0.7969, 0.0245, 0.711], ["O", 0.0717, 0.2545, 0.4375], ["Nb", 0.4258, 0.3055, 0.9166], ["Nb", 0.1167, 0.9149, 0.7982], ["Nb", 0.5062, 0.652, 0.2119], ["Nb", 0.4453, 0.1209, 0.7078], ["O", 0.869, 0.5351, 0.3243], ["O", 0.4525, 0.9772, 0.2101], ["O", 0.2201, 0.5803, 0.6475], ["O", 0.0204, 0.2849, 0.8596], ["O", 0.4687, 0.3345, 0.2916], ["O", 0.8686, 0.8089, 0.248], ["N", 0.5771, 0.9273, 0.985], ["O", 0.792, 0.595, 0.1486], ["O", 0.1084, 0.0594, 0.7333], ["O", 0.2194, 0.9296, 0.203], ["Nb", 0.794, 0.5949, 0.7655], ["Hf", 0.2209, 0.1686, 0.4905], ["O", 0.5875, 0.6786, 0.0602], ["O", 0.9296, 0.8839, 0.5645], ["Nb", 0.9183, 0.2731, 0.4344], ["O", 0.6078, 0.145, 0.1587], ["N", 0.2246, 0.7956, 0.4201], ["O", 0.8863, 0.284, 0.2875], ["O", 0.0288, 0.867, 0.0816], ["O", 0.4548, 0.071, 0.8527], ["O", 0.5018, 0.5729, 0.346], ["O", 0.1398, 0.4755, 0.9467], ["O", 0.5239, 0.751, 0.8373], ["O", 0.2987, 0.1433, 0.6354], ["O", 0.4907, 0.4464, 0.543], ["O", 0.2131, 0.7155, 0.0408], ["O", 0.38, 0.4504, 0.9452], ["O", 0.2815, 0.2336, 0.863], ["N", 0.5747, 0.0565, 0.6207], ["O", 0.0105, 0.7223, 0.4237], ["O", 0.4789, 0.8904, 0.4348], ["Nb", 0.5329, 0.8733, 0.5748], ["Nb", 0.7234, 0.145, 0.6122], ["O", 0.5173, 0.4945, 0.1389], ["O", 0.9151, 0.4996, 0.8084], ["N", 0.07, 0.5148, 0.4507], ["Nb", 0.5431, 0.2993, 0.151], ["O", 0.4576, 0.7221, 0.5876], ["Nb", 0.4203, 0.4488, 0.4104], ["Nb", 0.1989, 0.8838, 0.0581], ["O", 0.1576, 0.8299, 0.6312], ["Hf", 0.4178, 0.8896, 0.8544], ["N", 0.4266, 0.2112, 0.0631], ["O", 0.1514, 0.3267, 0.6356], ["O", 0.2574, 0.8304, 0.8239], ["O", 0.9816, 0.6235, 0.9998], ["Hf", 0.6681, 0.4965, 0.0356], ["O", 0.7292, 0.2677, 0.7174], ["O", 0.3776, 0.7411, 0.2288], ["O", 0.0529, 0.6623, 0.2017], ["Nb", 0.1429, 0.5685, 0.0873], ["O", 0.6876, 0.8391, 0.6016]]}, "run_times": ["r²SCAN and HSE06 on the channel's crystal in our DFT code (4 atoms): 11 s on 16 vCPUs (Intel Xeon).", "melt, quench and vibrations of the glass with PET-MAD, 6 runs (97 atoms): 1,223 to 1,701 s each on 4 vCPUs (AMD EPYC).", "r²SCAN relaxation of the glass in our DFT code, 6 runs (97 atoms): 277 to 909 s each on 16 vCPUs (Intel Xeon).", "levels of the glass in our DFT code, once with HSE06 and twice with dielectric-dependent PBE0, 6 runs (97 atoms): 410 to 1,026 s each on 16 vCPUs (AMD EPYC, Intel Xeon).", "melt and quench of the insulator on the channel with PET-MAD, 10 runs (283 atoms): 596 to 1,910 s each on 16 vCPUs (AMD EPYC, Intel Xeon).", "r²SCAN relaxation of the stack in our DFT code, 10 runs (373 atoms): 448 to 1,454 s each on 16 vCPUs (Intel Xeon)."]}